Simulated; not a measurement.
{"formula": "Ca5Bi3F", "space_group": "I4/mcm", "property": "self-trapping of a carrier as a small polaron", "of": {"carrier": "electron"}, "method": {"name": "r²SCAN+rVV10 supercell at one k-point, searched from several distortions in PBEsol, with the carrier's self-interaction avoided by taking its energy from an orbital of the distorted, neutral cell and its forces from a run with a twentieth of it", "program": "VASP 6.6.1, with our DFT code for the permittivities", "known_error": "In 34 cases in oxides and halides, of which only three were free holes, it agreed with measurement on whether a carrier traps itself."}, "notes": ["A starting distortion around a single atom was calculated for Ca, and for no other element.", "Only a few of the crystal's bonds and sites were distorted, so a trap elsewhere isn't ruled out.", "The values leave out spin–orbit coupling.", "The remaining notes are on the crystal's structure and ground state.", "Without spin–orbit coupling, the gap in r²SCAN+rVV10 of a compound of Pb, Bi or Po can be far wider than the real one, as it is in PbTe and Bi₂Te₃.", "With spin–orbit coupling a gap in r²SCAN+rVV10 is usually too narrow, so it needn't be nearer the real one than the gap without."], "structure": {"cell": {"a": 8.601, "c": 13.937}, "sites": [["Ca", "4c", 0, 0, 0], ["Ca", "16l", 0.1466, 0.6466, 0.1421], ["Bi", "4a", 0, 0, 0.25], ["Bi", "8h", 0.3429, 0.8429, 0], ["F", "4b", 0, 0.5, 0.25]], "relaxed_in": "r²SCAN+rVV10", "starting_structure": "a guess, made by putting other elements into another crystal's structure, and relaxing or resizing it with learned potentials"}, "values": {"trapping_energy_eV": 0.0}, "ground_state": {"method": "r²SCAN+rVV10", "program": "our DFT code", "energy_above_hull_meV_per_atom": 0, "magnetic_order": "none"}, "notes_on_the_results": {"notes": ["The supercell has 72 atoms, and its images lie 12.2 Å apart. In that cell, at one mean-value k-point, away from Γ, VASP relaxed three starting distortions with PBEsol, in which none bound the electron, and then the likeliest of them with r²SCAN+rVV10. In r²SCAN+rVV10, at that k-point, the undistorted cell's lowest empty orbital is 71% on Ca and 24% on Bi, counting only what lies within spheres about the atoms, which would miss much of it if it is s-like.", "No self-trapped electron was found. From the likeliest starting structure it spread too far to count as localised in both functionals, even when the forces that it exerts on the atoms were artificially increased. So the trapping energy is given as 0. A large polaron, wider than the cell, isn't ruled out."]}, "run_times": {"this_property": ["Our DFT code, r²SCAN single point, 2 runs (18 atoms): 12 s (16 k-points) and 19 s (75 k-points) on 4 vCPUs (AMD EPYC).", "Our DFT code, r²SCAN single point with band energies (18 atoms, 75 k-points, bands at 49 k-points): 19 s on 16 vCPUs (AMD EPYC).", "Our DFT code, r²SCAN single point with band energies (18 atoms, 75 k-points, bands at 3 k-points): 18 s on 4 vCPUs (AMD EPYC).", "Our DFT code, r²SCAN DFPT permittivity and Born charges with their ground state (18 atoms, 16 k-points): 2.9 min on 16 vCPUs (AMD EPYC).", "Our DFT code, r²SCAN DFPT Γ-point phonons with their ground state (18 atoms, 16 k-points): 18 min on 16 vCPUs (AMD EPYC)."]}}